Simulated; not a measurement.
{"formula": "LuBi2O4Cl", "space_group": "P4/mmm", "property": "large polarons", "method": {"name": "r²SCAN, by Fröhlich's model and Feynman's solution of it, from the band masses, the Born charges and the vibrations at Γ", "program": "dft", "known_error": "In our tests on six simple semiconductors and halides, the electrons' coupling lay within 20% of the value that follows from measurements in five (listed by Devreese, arXiv:cond-mat/0004497) and was half of it in CuCl (whose measured phonon we took from memory), and holes, edges of d or f bands and compounds of Pb, Bi or Po weren't tested."}, "notes": ["Spin–orbit coupling is left out. Where an edge is made of the levels of Bi, other than s levels, it can change that carrier's mass severalfold, and the other values change with the mass.", "Masses are in electron masses, at the polar phonons' energy from each band edge, and α is the Fröhlich coupling. The model leaves out short-range forces, which can trap a carrier whatever its α.", "The remaining notes are on the crystal's structure and ground state.", "The gap in r²SCAN is typically 20 to 30% too narrow, by our tests.", "With spin–orbit coupling a gap in r²SCAN is usually too narrow, so it needn't be nearer the real one than the gap without."], "values": {"electron_frohlich_coupling": 1.43, "electron_polaron_binding_meV": 69, "electron_polaron_mass_m_e": 0.37, "hole_frohlich_coupling": null, "hole_polaron_binding_meV": null, "hole_polaron_mass_m_e": null, "mean_longitudinal_polar_phonon_meV": 48}, "structure": {"cell": {"a": 3.83, "c": 8.951}, "sites": [["Lu", "1a", 0, 0, 0], ["Bi", "2h", 0.5, 0.5, 0.2757], ["O", "4i", 0, 0.5, 0.1503], ["Cl", "1b", 0, 0, 0.5]], "relaxed_in": "r²SCAN", "starting_structure": "a measured one from the Crystallography Open Database"}, "ground_state": {"method": "r²SCAN", "program": "dft", "energy_above_hull_meV_per_atom": 0, "magnetic_order": "none"}, "notes_on_the_results": {"notes": ["ε∞ is 5.10 and ε₀ is 23.2, and 1/ε∞ − 1/ε₀, as a mean over directions, is 0.153. The longitudinal polar modes that screen most lie between 17 and 69 meV. One mean stands for them only roughly.", "Electrons, at Γ: the conductivity mass is 0.29, and α uses ⟨√m⟩² = 0.29. Summed over the polar modes, α is 1.43, and with a mean phonon of 47 meV the length √(ħ/2mω) is 16.8 Å. The polaron is bound by 69.2 meV, and its mass is 0.37.", "Holes, at M: by our interpolation, one of their bands is flat, or curves the other way, in some direction, so no mass is given, and the model isn't applied.", "Each band within 0.12 eV of an edge is calculated out to 0.4 Å⁻¹ from it, and interpolated smoothly between the calculated directions. The conductivity mass is from the carriers' mean squared speed in those bands, by Boltzmann's weights. Their kT is set to two fifths of the phonons' energy, so that a parabolic band's current would be carried at that energy.", "For the coupling and the range of masses, a band is taken as a parabola in each direction, which understates α and the polaron's mass where it flattens further out. Where it doesn't reach the phonons' energy, the parabola is fitted where it comes nearest to that, and is rough. In the coupling, a split-off band counts by its Boltzmann factor at 300 K, or is left out if it's over 0.04 eV away and flat in some direction. A polaron's mass is the conductivity mass times the factor that Feynman's whole solution gives for the ellipsoid that best fits its band."]}, "run_times": {"this_property": ["r²SCAN DFPT Γ-point phonons, permittivity and Born charges with their ground state (8 atoms, 100 k-points, further k-points of its own for the field's response): 73 s on 4 vCPUs (Intel Xeon 6975P-C).", "r²SCAN single point with band energies, 5 runs (8 atoms, 72 k-points): from 7 s (bands at 11 k-points) to 16 s (bands at 49 k-points) on 4 vCPUs (Intel Xeon), summing to 51 s.", "r²SCAN single point with band energies (8 atoms, 72 k-points, bands at 169 k-points): 20 s on 4 vCPUs (Intel Xeon).", "Together these used 9.6 vCPU-minutes."]}}